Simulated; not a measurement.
{"formula": "Ca5MnPb3", "space_group": "P6_3/mcm", "property": "Bader charges", "method": {"name": "r²SCAN, with Bader's analysis of the density", "program": "our DFT code", "known_error": "In our tests on over 100 crystals, our DFT code's and VASP's mean charges of an element differed by 0.01 e in the median, and by about 0.3 e at most, in perchlorates, where our DFT code's match a calculation with all the electrons."}, "notes": ["A Bader charge is not an oxidation state: in a salt it's usually smaller, and in an alloy it also counts how the atoms share the space.", "Our own script averages the atoms' charges, and gives any maximum of the density on a bond between two like atoms of a non-metal or metalloid to those atoms.", "Electrons between the atoms, as in an electride, count as an atom's unless the density has a maximum there.", "The values leave out spin–orbit coupling.", "The remaining notes are on the crystal's structure and ground state.", "r²SCAN can give a metal moments that are too large, or that the real one lacks, and can choose the wrong order."], "values": {"mean_charges_e": {"Ca": 1.3, "Mn": -0.22, "Pb": -2.09}, "mean_basin_volumes_Å3": {"Ca": 16.0, "Mn": 29.2, "Pb": 51.8}}, "structure": {"cell": {"a": 9.403, "c": 6.919}, "sites": [["Ca", "4d", "1/3", "2/3", 0], ["Ca", "6g", 0.3001, 0, 0.25], ["Mn", "2b", 0, 0, 0], ["Pb", "6g", 0.6441, 0, 0.25]], "relaxed_in": "r²SCAN", "starting_structure": "a calculated one from the Materials Project"}, "ground_state": {"method": "r²SCAN", "program": "our DFT code", "energy_above_hull_meV_per_atom": 125, "magnetic_order": "antiferromagnetic"}, "run_times": {"this_property": ["Our DFT code, r²SCAN single point with Bader charges (18 atoms, 189 k-points, spin-polarised): 56 s on 16 vCPUs (AMD EPYC)."]}}